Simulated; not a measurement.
{"step": "CH3NCH2* → CH2NCH2* + H*", "face": "CoAl(110)", "about": "Part of a network of reactions for the thermal atomic layer deposition of CoAl on itself. The slab was cut from the crystal at rev-vdW-DF2's lattice (a = 2.839 Å), and is 6.2 Å thick, with its lowest 50% of atoms held and Al and Co outermost. It's the face that NiAl and RhAl have lowest in rev-vdW-DF2, and its surface energy is 5% above that of CoAl's own lowest, (210), at the middle of the film's range of chemical potentials. In rev-vdW-DF2's tests of this slab with Cl, CO and an adatom, a finer k-mesh than the energies' moved an energy of adsorption by up to 0.02 eV (0.8%), a wider cell (where the site was the same) by 0.006 eV (0.3%), and more held layers by 0.04 eV (1.9%), where the percentages are of those energies' mean size. The clean slab has no moment in rev-vdW-DF2, but r²SCAN+rVV10 has a magnetic state that is 41 meV an atom lower, which isn't used.", "method": "Plane-wave PAW DFT in our DFT code. rev-vdW-DF2 made the structures and vibrations, from starts that learned potentials proposed, and r²SCAN+rVV10, optB88-vdW and RPBE are single points on those structures. optB88-vdW is close kin to rev-vdW-DF2, so their agreement shows little, and RPBE has no dispersion, so it binds large fragments too weakly. A star marks what is adsorbed. Each fragment is alone in its cell on a clean face, where a film that grows is crowded and rough. Energies are electronic, with no zero-point energy unless they say so. The slab is Al32Co32, with its lowest 32 atoms held, in a cell of 0.91 nm² by 22.5 Å, with a dipole correction. Its k-mesh is 2×2 shifted for structures and 3×3 shifted for energies, which are extrapolated from a Gaussian smearing of 0.2 eV. Each energy had a search for lower electronic states. rev-vdW-DF2's also tested for a magnet, and the other methods have spin only where it found one. Wavenumbers are with the slab held still, so by the reduced mass the stretch of a bond to one of its atoms is too low, by up to about half where that atom is much the lighter. Reactants and products are each at their lowest found, and apart, from runs that aren't among those timed here. Free molecules and solids were relaxed in rev-vdW-DF2 too, in cells and meshes of their own, and each method has one cutoff for them and the slab. Atoms count as bonded within 1.22 times the sum of their covalent radii plus 0.1 Å, and hollows of different stacking aren't told apart.", "search": "The learned potential PET-MAD began 18 scans and 40 guesses with the bonds half made, and refined the lowest, which it also tried at 24 other places. Another learned potential climbed from 32 copies of the lowest tops. DFT tried 2 of the lowest paths, and a lower one may exist. Moves between sites and conformers are taken to be faster than the step. One calculator jumped between all these structures, which is the likely cause of any warning on its trajectory's energy.", "known_errors": ["Against 15 barriers of small molecules on Ru, Rh, Ir and NiAl, derived from measurements (three are those of functionals that match molecular beams, one of them RPBE), the mean absolute error was 0.41 eV (46% of the mean size) in rev-vdW-DF2, 0.50 (55%) in r²SCAN+rVV10, 0.35 (39%) in optB88-vdW and 0.16 (18%) in RPBE. On average rev-vdW-DF2 put the 7 from the gas 0.56 eV (77%) too low, the 5 splittings on the surface 0.29 eV (31%) too low and the 3 recombinations 0.28 eV (22%) too high. In rev-vdW-DF2, 29 differences between them of over 0.2 eV (0.87 on average) were 58% off, and 86% had the right sign. So rev-vdW-DF2 missed our pass mark (0.2 eV and 25%, with differences under 50% off and 85% right in sign). RPBE met it. Trends between faces are barely tested. No measured case had a halogen, a precursor or a large ligand, or was on Mo or a silicide.", "A random 162 steps were searched again on PET-MAD alone, about three times as hard and from another seed. In rev-vdW-DF2 its top was over 0.1 eV lower (about 14% of a typical barrier) in 24, and that much higher in 11. Only 10 of the lower ones were converged saddles that lead to the products, and those were at most 0.5 eV lower.", "As a test of the program alone, VASP made r²SCAN+rVV10 single points on the same structures for 1099 steps of smaller fragments without spin. Its barriers differed from our DFT code's by a mean 0.004 eV (0.6% of their mean size), and by at most 0.03."], "outcome": "The top is a saddle that was converged on DFT's forces, with a negative curvature along its mode. DFT relaxations from its two sides gave the structures before and after it. Those could stop at 0.05 eV/Å, so either may be a shelf and no true minimum.", "top_above_the_reactants_eV": {"rev-vdW-DF2": 0.74, "r²SCAN+rVV10": 0.81, "optB88-vdW": 0.76, "RPBE": 0.83, "range": "0.09 eV, 11% of their mean size (0.07 eV without RPBE)"}, "top_above_the_free_molecule_eV": {"rev-vdW-DF2": -1.26, "r²SCAN+rVV10": -1.55, "optB88-vdW": -1.12, "RPBE": -0.12, "range": "1.43 eV, 141% of their mean size (0.43 eV without RPBE)", "signs": "agree"}, "reaction_energy_eV": {"rev-vdW-DF2": -0.06, "r²SCAN+rVV10": 0.0, "optB88-vdW": -0.06, "RPBE": 0.04, "range": "0.10 eV, of values near zero (0.06 eV without RPBE)", "signs": "differ, but only by RPBE's"}, "rates": {"about": "By transition-state theory, at kT/h over the highest in free energy of the top and the two sides, with no tunnelling, diffusion or count of equivalent paths. Where two fragments meet, a constant is per site, and is to be multiplied by both coverages. The adsorbate's atoms vibrate harmonically on a rigid slab, with imaginary modes and those under 50 cm⁻¹ raised to that, which understates the entropy of what is loosely bound.", "°C": [200, 300, 400], "forward": {"rev-vdW-DF2_zero_point_change_to_the_top_eV": -0.09, "rev-vdW-DF2_prefactor_over_the_top_at_300_°C_per_s": "7.8e+12", "log10_rate_constant_per_s": {"rev-vdW-DF2": [5.9, 7.2, 8.1], "r²SCAN+rVV10": [5.2, 6.6, 7.6], "optB88-vdW": [5.7, 7.0, 7.9], "RPBE": [5.0, 6.4, 7.5], "range": [0.9, 0.8, 0.6], "range_without_RPBE": [0.7, 0.6, 0.5]}}, "backward": {"rev-vdW-DF2_zero_point_change_to_the_top_eV": 0.02, "rev-vdW-DF2_prefactor_over_the_top_at_300_°C_per_s": "7.6e+12", "log10_rate_constant_per_s": {"rev-vdW-DF2": [4.1, 5.7, 6.8], "r²SCAN+rVV10": [4.1, 5.6, 6.7], "optB88-vdW": [3.9, 5.5, 6.6], "RPBE": [4.3, 5.8, 6.9], "range": [0.4, 0.3, 0.3], "range_without_RPBE": [0.2, 0.2, 0.2]}}, "from_the_gas": {"about": "Of an ideal gas that is trapped at every collision, and then either leaves or takes this step, on 15 sites a nm².", "collisions_per_site_and_s_at_10_Pa": [12000.0, 11000.0, 10000.0], "log10_chance_per_collision": {"rev-vdW-DF2": [0.0, 0.0, 0.0], "r²SCAN+rVV10": [0.0, 0.0, 0.0], "optB88-vdW": [0.0, 0.0, 0.0], "RPBE": [-3.4, -3.6, -3.7], "range": [3.4, 3.6, 3.7], "range_without_RPBE": [0.0, 0.0, 0.0]}}}, "in_rev-vdW-DF2": {"apart": {"CH3NCH2*": "C to 1 Al and 2 Co; H to 1 Co; N to 1 Al and 1 Co", "CH2NCH2*": "C to 1 Co (×2); N to 1 Al and 1 Co", "H*": "H to 2 Co"}, "along_the_path": {"before": {"eV_against_the_top_on_the_structures_mesh": -0.25, "parting_C5–H7_Å": 1.12, "bonded": "C to 1 Co; N to 1 Al and 1 Co"}, "top": {"eV_against_the_top_on_the_structures_mesh": 0.0, "parting_C5–H7_Å": 1.47, "bonded": "C to 1 Co (×2); N to 1 Al and 1 Co; H to 1 Co"}, "after": {"eV_against_the_top_on_the_structures_mesh": -0.64, "parting_C5–H7_Å": 2.39, "bonded": "C to 1 Co (×2); N to 1 Al and 1 Co; H to 1 Al and 2 Co"}}, "at_the_top": {"bonds_to_the_slab_Å": {"C1–Co(s)": [2.0], "N4–Al(s)": [1.97], "N4–Co(s)": [2.08], "C5–Co(s)": [2.1], "H7–Co(s)": [1.52]}, "own_bonds_Å": {"C1–H2": 1.1, "C1–H3": 1.1, "C1–N4": 1.4, "N4–C5": 1.44, "C5–H6": 1.1, "C5–H8": 1.1}, "bader_charge_e": -0.84, "bader_charges_e": {"C1": 0.23, "H2": 0.02, "H3": 0.03, "N4": -1.29, "C5": 0.2, "H6": 0.04, "H7": -0.1, "H8": 0.03}, "work_function_eV": {"clean": 5.0, "with_it": 4.25}, "d_band_centre_of_the_bonded_atoms_when_clean_eV": -0.72, "largest_move_of_a_slab_atom_Å": 0.19, "wavenumbers_cm-1": "702i 131 181 204 299 346 438 467 613 696 835 912 938 1100 1147 1219 1240 1414 1441 1925 2920 2964 2996 3041", "structure_Å": "C1 0.00 0.00 1.93; H2 1.04 0.17 2.23; H3 -0.73 0.45 2.62; N4 -0.28 -1.30 1.49; C5 -1.48 -1.96 1.94; H6 -1.23 -2.92 2.41; H7 -2.74 -2.28 1.27; H8 -2.03 -1.33 2.66; Co(s) -0.39 0.11 -0.03; Al(s) 0.63 -2.27 0.05; Co(s) -2.03 -2.19 -0.07"}}, "notes": ["No barrier was sought between the gas and its adsorbed state."], "run_times": ["a search for a fragment's poses with the learned potential PET-MAD (72 atoms): 411 s on 16 vCPUs (AMD EPYC).", "a search for a step's saddles with the learned potential PET-MAD (72 atoms): 962 s on 16 vCPUs (Intel Xeon).", "rev-vdW-DF2 search for a saddle and its ends in our DFT code, with the learned potential PET-MAD choosing the steps (72 atoms): 728 s on 16 vCPUs (AMD EPYC).", "rev-vdW-DF2 relaxation of a slab in our DFT code (64 atoms): 17 s on 16 vCPUs (AMD EPYC).", "rev-vdW-DF2 single point on a slab in our DFT code, with a search for lower electronic states, 3 runs (64 to 72 atoms): 11 to 245 s each on 16 vCPUs (AMD EPYC).", "r²SCAN+rVV10 single point on a slab in our DFT code, with a search for lower electronic states, 2 runs (64 to 72 atoms): 62 to 212 s each on 16 vCPUs (AMD EPYC, Intel Xeon).", "optB88-vdW single point on a slab in our DFT code, with a search for lower electronic states, 2 runs (64 to 72 atoms): 23 to 77 s each on 16 vCPUs (AMD EPYC, Intel Xeon).", "RPBE single point on a slab in our DFT code, with a search for lower electronic states, 2 runs (64 to 72 atoms): 15 to 24 s each on 16 vCPUs (AMD EPYC).", "searches for saddles and their ends with a learned potential, and not DFT (72 atoms): 26 s on one shared H100.", "rev-vdW-DF2 force constants of an adsorbate by finite differences in our DFT code, 2 runs (72 atoms): 220 to 365 s each on 16 vCPUs (AMD EPYC, Intel Xeon)."]}